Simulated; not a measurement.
{"material": "amorphous SiO₂/largely crystalline HfO₂ with an oxide layer of 50% Dy and 50% In, at 3.6×10¹⁴ cations/cm²", "family": "thinner and thicker dipole layers between amorphous silica and largely crystalline hafnia", "design": {"dopant": "Dy", "codopant": "In", "share": 50, "cations": 4}, "added_cations_1e14_per_cm2": {"Dy": 1.81, "In": 1.81}, "method": "Learned potentials made this structure. NEP89 quenched the two films, and PET-MAD relaxed them, and then, with every mass set to 25 u, melted the middle of the stack at 5000 K, held it at 3200 K for 4.5 ps, cooled it to 1400 K in 9 ps and then to 100 K, and relaxed it. r²SCAN in our DFT code at 500 eV (PAW, Γ point, dipole correction) then relaxed it for up to 12 steps, towards 0.12 eV/Å. Atoms tagged 0 stayed where the potentials put them, and those tagged 2 moved as one body. The undoped stacks' and crystalline oxides' values were calculated beforehand in our DFT code, with the same PAW files. A threshold shift is the vacuum step of a blank, which is the same stack with a layer of HfO₂, less this stack's. The learned potential is poor for open 4f shells, so it melted Y in place of Dy, and only the DFT relaxation tells the two apart. There Dy is trivalent, with its 4f electrons held in the core, so their levels are left out of the gap. The blank's layer has as many cations as this one. What HSE06 adds to the blank is taken from a blank with eight. No cell was tested for whether bonds still join the silica to the hafnia.", "check_against_measurements": "At this dose the method failed its check. With La, Al and Y, mean shifts from the blank were 0.165 V off, where predicting no shift gives 0.166, though the three came out in the measured order. From the stack with no layer, which wasn't the check's zero, they were 0.05 V off. The measured values were interpolated or scaled from other doses, and the other elements and quantities are unchecked at this one. Measured with Dy alone, in other stacks: about −0.25 V from a 1 nm cap, of which an unknown share reached the interface (Van Elshocht et al., Journal of Vacuum Science and Technology B 27, 209, 2009). No measured shift was compared for In.", "limits": "There is no silicon channel, gate metal or fixed charge, and the layer was put at the interface by hand. The potentials have no explicit long-range electrostatics. PET-MAD's energies favour large dipoles more than r²SCAN's do, so it probably exaggerates differences between layers. The slab's free faces can set its gap. The melt's height is fixed by an assumed volume for each oxide, which the added thickness mostly repeats.", "note": "This is one small glass. Its step scatters from glass to glass by 0.6 to 1.2 V, depending on the layer, so only the mean of many is a prediction. A state's shares are as our DFT code divides it among the atoms, and another division would give other shares.", "caution": "Some of these results are doubtful; see the notes after them.", "zero_of_the_shifts": "The blank only adds HfO₂ to HfO₂, which should shift nothing, yet its vacuum step lies 0.21 ± 0.05 V from that of the stack with no layer, for an unknown cause. So the zero of these shifts is unsure by about that much, and those from the blank were mostly more negative than the measured ones. This layer's mean shift is negative from the blank and positive from the stack with no layer, so the calculation doesn't show which way it moves a threshold.", "threshold_shift_of_all_cells_V": {"mean": -0.118, "standard_error": 0.064, "cells": 128, "mean_from_the_stack_with_no_layer": 0.095}, "r2SCAN": {"vacuum_step_hafnia_less_silica_eV": -2.192, "slab_gap_eV": 2.073, "highest_filled_state_shares": {"O": 0.94, "Si": 0.03, "Hf": 0.01, "In": 0.0, "Dy": 0.01}, "lowest_empty_state_shares": {"O": 0.49, "Si": 0.0, "Hf": 0.11, "In": 0.39, "Dy": 0.01}, "threshold_shift_V": 1.514, "largest_force_left_eV_per_angstrom": 0.086, "dopants": {"Dy": {"effective_coordination_number": 4.28, "oxygen_bond_angstrom": 2.229, "share_of_its_oxygens_on_Si": 0.4, "share_of_its_oxygens_on_Hf": 0.8}, "In": {"effective_coordination_number": 4.54, "oxygen_bond_angstrom": 2.164, "share_of_its_oxygens_on_Si": 0.0, "share_of_its_oxygens_on_Hf": 1.0}}, "Si_O_Si_bridges": 41, "oxygens_on_one_Si": 14, "O_O_bonds": 0}, "structure_from_the_learned_potentials": {"cell_angstrom": [10.5, 10.5, 28.0], "elements": "O Si O Si O O O O O O Si O Si O O O O Si O Si O O O Si O O Si O O O O Si Si Si O O Si O Si O O O O O O O Si Si Si O Si O Si Si O Si O O O O Si O Si Si O O O O O O Si O O Hf O O O O O O O Hf O O Hf O O Hf Hf Hf Hf O O O O O Hf O O O O O Hf O Hf Hf Hf O Hf O Hf Hf O O O Hf O Hf Hf O O O O Hf O O O O O O Hf O O Hf O O Hf O O Hf Hf O O O O In Dy O O O Dy O O In", "tags": "1000110001011011010110111001100111110001110011100010011110000100000001001121121222111222111222112121122121211221121121122122122221122211211222111111111111", "positions_angstrom": [[1.611, 3.654, 9.907], [8.499, 0.38, 6.531], [6.005, 5.307, 8.123], [9.253, 5.872, 7.066], [9.099, 2.621, 11.226], [7.036, 3.632, 9.881], [2.183, 1.842, 8.312], [8.112, 10.235, 7.974], [0.698, 2.908, 6.391], [6.434, 8.824, 9.23], [9.8, 2.844, 7.238], [0.333, 7.155, 10.391], [1.043, 2.197, 9.398], [5.594, 0.103, 7.504], [2.977, 3.601, 12.217], [0.56, 2.925, 12.93], [1.512, 9.627, 7.98], [6.781, 8.119, 10.639], [10.091, 1.973, 8.575], [9.384, 6.655, 9.926], [4.367, 4.056, 9.945], [7.318, 10.379, 5.519], [6.407, 0.768, 10.026], [2.904, 4.267, 10.701], [4.356, 10.31, 11.646], [7.854, 5.862, 6.233], [1.434, 7.113, 6.216], [6.438, 1.08, 12.763], [2.707, 8.249, 9.943], [1.994, 0.681, 5.951], [9.397, 4.352, 7.604], [1.844, 7.275, 10.962], [10.333, 1.85, 11.919], [2.06, 3.249, 13.522], [9.229, 5.084, 10.289], [4.233, 6.421, 13.302], [5.011, 2.874, 6.316], [5.503, 6.865, 6.016], [4.252, 7.87, 6.023], [8.277, 7.514, 10.713], [0.419, 10.266, 14.889], [0.864, 1.35, 10.756], [9.069, 6.907, 8.329], [4.816, 9.271, 5.308], [6.695, 9.269, 11.789], [2.585, 5.826, 10.863], [8.243, 3.958, 10.924], [2.5, 8.381, 8.372], [2.096, 2.129, 6.707], [8.59, 2.023, 6.508], [9.522, 10.483, 14.12], [5.71, 4.23, 5.735], [5.738, 3.947, 8.999], [6.153, 3.644, 15.235], [7.575, 4.526, 12.255], [5.893, 0.2, 11.508], [6.319, 2.066, 15.456], [1.685, 7.072, 7.836], [0.053, 6.23, 6.098], [9.991, 10.393, 6.225], [1.025, 9.971, 6.45], [8.318, 9.425, 14.373], [6.66, 10.376, 8.686], [6.28, 5.552, 6.522], [3.852, 8.416, 7.49], [5.303, 1.534, 5.434], [3.381, 3.003, 6.282], [5.571, 2.79, 7.86], [1.128, 8.597, 5.622], [2.408, 1.946, 14.426], [5.718, 0.02, 5.881], [2.946, 6.941, 5.531], [2.021, 2.64, 17.428], [6.11, 5.782, 12.691], [6.436, 9.254, 20.873], [4.953, 9.794, 14.609], [4.719, 0.037, 19.039], [6.433, 4.007, 20.874], [10.065, 5.6, 16.731], [8.186, 3.681, 22.685], [8.185, 8.932, 22.686], [4.683, 5.121, 21.168], [2.22, 4.497, 14.686], [1.196, 0.004, 19.081], [6.686, 0.264, 14.532], [9.934, 9.255, 20.869], [1.192, 1.239, 22.632], [8.184, 10.37, 21.159], [1.278, 4.407, 16.831], [4.417, 9.317, 16.548], [8.766, 2.465, 16.267], [9.937, 1.28, 20.678], [4.686, 1.239, 22.632], [2.932, 4.008, 20.875], [9.845, 0.47, 12.611], [8.136, 10.444, 19.079], [4.686, 10.369, 21.16], [5.194, 4.344, 16.382], [1.182, 3.679, 22.692], [9.908, 0.821, 17.104], [7.704, 4.194, 15.53], [6.435, 6.531, 20.683], [2.934, 7.785, 22.264], [8.142, 5.291, 19.057], [2.934, 2.532, 22.26], [1.379, 1.186, 15.931], [9.935, 2.534, 22.26], [6.591, 6.307, 17.211], [9.981, 9.856, 18.43], [1.18, 8.932, 22.686], [1.184, 5.119, 21.167], [9.928, 6.399, 18.587], [2.916, 0.126, 16.758], [2.937, 1.285, 20.672], [1.023, 7.787, 18.423], [2.856, 6.814, 18.59], [4.68, 3.679, 22.688], [6.178, 4.387, 18.231], [3.933, 5.689, 15.103], [9.938, 4.004, 20.873], [8.177, 1.242, 22.63], [1.177, 5.188, 18.894], [1.191, 6.491, 22.636], [1.183, 10.371, 21.159], [6.267, 10.224, 16.853], [2.939, 6.535, 20.68], [2.933, 9.259, 20.878], [9.934, 6.531, 20.682], [8.186, 6.491, 22.638], [2.797, 5.708, 16.914], [6.429, 1.03, 18.476], [6.433, 1.281, 20.674], [4.686, 8.928, 22.686], [6.435, 7.783, 22.264], [7.594, 2.676, 17.915], [8.74, 8.01, 18.096], [9.935, 7.787, 22.262], [4.664, 5.364, 19.088], [4.481, 8.012, 18.255], [6.432, 2.534, 22.258], [8.186, 5.121, 21.165], [4.685, 6.488, 22.642], [5.095, 2.606, 18.486], [3.845, 7.658, 15.587], [5.754, 6.962, 11.103], [6.563, 7.606, 18.79], [3.915, 8.621, 12.933], [8.655, 1.298, 14.703], [0.107, 3.023, 15.842], [1.982, 7.945, 12.394], [8.111, 6.48, 15.746], [6.959, 6.77, 14.08], [5.355, 4.272, 13.986], [3.188, 1.449, 18.603]]}, "structure_after_r2SCAN": {"cell_angstrom": [10.5, 10.5, 28.0], "elements": "O Si O Si O O O O O O Si O Si O O O O Si O Si O O O Si O O Si O O O O Si Si Si O O Si O Si O O O O O O O Si Si Si O Si O Si Si O Si O O O O Si O Si Si O O O O O O Si O O Hf O O O O O O O Hf O O Hf O O Hf Hf Hf Hf O O O O O Hf O O O O O Hf O Hf Hf Hf O Hf O Hf Hf O O O Hf O Hf Hf O O O O Hf O O O O O O Hf O O Hf O O Hf O O Hf Hf O O O O In Dy O O O Dy O O In", "tags": "1000110001011011010110111001100111110001110011100010011110000100000001001121121222111222111222112121122121211221121121122122122221122211211222111111111111", "positions_angstrom": [[1.605, 3.681, 9.856], [8.499, 0.38, 6.531], [6.005, 5.307, 8.123], [9.253, 5.872, 7.066], [9.045, 2.595, 11.272], [7.027, 3.661, 9.902], [2.183, 1.842, 8.312], [8.112, 10.235, 7.974], [0.698, 2.908, 6.391], [6.447, 8.849, 9.265], [9.8, 2.844, 7.238], [0.256, 7.211, 10.442], [1.042, 2.212, 9.383], [5.594, 0.103, 7.504], [2.96, 3.645, 12.157], [0.535, 2.993, 12.887], [1.512, 9.627, 7.98], [6.841, 8.267, 10.709], [10.091, 1.973, 8.575], [9.36, 6.613, 9.92], [4.38, 4.13, 9.952], [7.318, 10.379, 5.519], [6.459, 0.864, 9.96], [2.88, 4.315, 10.653], [4.586, 10.231, 11.571], [7.854, 5.862, 6.233], [1.434, 7.113, 6.216], [6.491, 1.24, 12.725], [2.674, 8.276, 9.948], [1.994, 0.681, 5.951], [9.397, 4.352, 7.604], [1.794, 7.315, 10.962], [10.333, 1.863, 11.916], [2.041, 3.324, 13.456], [9.297, 5.027, 10.256], [4.118, 6.295, 13.125], [5.011, 2.874, 6.316], [5.503, 6.865, 6.016], [4.252, 7.87, 6.023], [8.141, 7.308, 10.729], [0.463, 10.268, 14.956], [0.866, 1.386, 10.753], [9.069, 6.907, 8.329], [4.816, 9.271, 5.308], [7.108, 9.521, 11.704], [2.518, 5.864, 10.802], [8.26, 3.966, 10.921], [2.5, 8.381, 8.372], [2.096, 2.129, 6.707], [8.59, 2.023, 6.508], [9.593, 10.466, 14.139], [5.71, 4.23, 5.735], [5.738, 3.947, 8.999], [6.252, 3.793, 15.117], [7.609, 4.647, 12.214], [6.062, 0.302, 11.466], [6.492, 2.218, 15.4], [1.685, 7.072, 7.836], [0.053, 6.23, 6.098], [9.991, 10.393, 6.225], [1.025, 9.971, 6.45], [8.384, 9.403, 14.428], [6.66, 10.376, 8.686], [6.28, 5.552, 6.522], [3.852, 8.416, 7.49], [5.303, 1.534, 5.434], [3.381, 3.003, 6.282], [5.571, 2.79, 7.86], [1.128, 8.597, 5.622], [2.397, 2.018, 14.347], [5.718, 0.02, 5.881], [2.946, 6.941, 5.531], [2.037, 2.83, 17.304], [6.048, 5.814, 12.576], [6.48, 9.498, 20.711], [5.028, 9.918, 14.435], [4.779, 0.249, 18.908], [6.477, 4.251, 20.712], [10.094, 5.798, 16.568], [8.23, 3.925, 22.523], [8.229, 9.176, 22.524], [4.727, 5.366, 21.006], [2.229, 4.573, 14.606], [1.243, 0.219, 18.919], [6.754, 0.374, 14.462], [9.978, 9.499, 20.707], [1.236, 1.483, 22.47], [8.228, 10.614, 20.997], [1.291, 4.581, 16.647], [4.434, 9.456, 16.318], [8.783, 2.626, 16.13], [9.981, 1.525, 20.516], [4.73, 1.483, 22.47], [2.976, 4.252, 20.713], [9.936, 0.462, 12.636], [8.168, 10.632, 18.922], [4.73, 10.613, 20.998], [5.291, 4.5, 16.257], [1.226, 3.923, 22.531], [9.938, 1.035, 17.02], [7.779, 4.393, 15.384], [6.479, 6.775, 20.521], [2.978, 8.029, 22.102], [8.198, 5.497, 18.91], [2.978, 2.776, 22.098], [1.38, 1.322, 15.878], [9.979, 2.779, 22.098], [6.67, 6.503, 17.053], [10.029, 10.026, 18.287], [1.224, 9.176, 22.525], [1.228, 5.364, 21.005], [9.96, 6.602, 18.41], [2.983, 0.297, 16.616], [2.981, 1.529, 20.51], [1.046, 8.007, 18.252], [2.86, 6.997, 18.424], [4.724, 3.923, 22.526], [6.259, 4.595, 18.103], [3.994, 5.782, 14.992], [9.982, 4.248, 20.712], [8.221, 1.486, 22.468], [1.219, 5.421, 18.75], [1.235, 6.736, 22.474], [1.227, 10.615, 20.997], [6.281, 10.357, 16.708], [2.983, 6.779, 20.518], [2.977, 9.504, 20.716], [9.978, 6.775, 20.521], [8.23, 6.735, 22.476], [2.817, 5.899, 16.745], [6.474, 1.226, 18.314], [6.477, 1.526, 20.512], [4.73, 9.173, 22.524], [6.479, 8.027, 22.102], [7.658, 2.878, 17.806], [8.782, 8.206, 17.902], [9.979, 8.031, 22.1], [4.724, 5.58, 18.926], [4.469, 8.198, 18.04], [6.476, 2.778, 22.096], [8.23, 5.365, 21.003], [4.729, 6.732, 22.48], [5.148, 2.806, 18.337], [3.918, 7.783, 15.316], [5.628, 7.394, 11.356], [6.57, 7.846, 18.589], [3.996, 8.556, 12.808], [8.736, 1.308, 14.663], [0.122, 3.18, 15.713], [1.974, 7.975, 12.392], [8.154, 6.757, 15.547], [6.702, 6.801, 14.063], [5.383, 4.276, 13.862], [3.259, 1.655, 18.44]]}, "notes_on_the_results": {"known_limit": "Where our DFT code holds a lanthanide's 4f shell in the core, it uses pslibrary's PAW files with an added f projector. That projector was set by agreement with VASP, so a repeat in VASP isn't wholly independent. "}, "run_times": ["melt and quench of 2 cells with the learned potential PET-MAD, 64 runs (154 atoms): 1,740 to 5,097 s each on 4 vCPUs (AMD EPYC, Intel Xeon).", "r²SCAN relaxation in our DFT code, 128 runs (154 atoms): 79 to 1,364 s each on 16 vCPUs (AMD EPYC, Intel Xeon).", "HSE06 single point in our DFT code, 4 runs (154 atoms): 399 to 471 s each on 16 vCPUs (AMD EPYC)."]}